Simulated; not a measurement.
{"formula": "Mg2In5Ga2", "space_group": "P-1", "property": "Bader charges", "method": {"name": "r²SCAN, with Bader's analysis of the density", "program": "our DFT code", "known_error": "In our tests on over 100 crystals, our DFT code's and VASP's mean charges of an element differed by 0.01 e in the median, and by about 0.3 e at most, in perchlorates, where our DFT code's match a calculation with all the electrons."}, "notes": ["Sites are numbered by element in the order of the structure's list, and are given only where an element's atoms differ by 0.05 e or more.", "A Bader charge is not an oxidation state: in a salt it's usually smaller, and in an alloy it also counts how the atoms share the space.", "Our own script averages the atoms' charges, and gives any maximum of the density on a bond between two like atoms of a non-metal or metalloid to those atoms.", "Electrons between the atoms, as in an electride, count as an atom's unless the density has a maximum there."], "caution": "The crystal's structure or ground state is in some doubt; see the notes after the results.", "values": {"mean_charges_e": {"Mg": 1.46, "In": -0.26, "Ga": -0.8}, "charges_of_unlike_sites_e": {"In1": -0.33, "In2": -0.51, "In3": 0.01}, "mean_basin_volumes_Å3": {"Mg": 8.2, "In": 28.8, "Ga": 26.6}}, "structure": {"cell": {"a": 5.265, "b": 6.369, "c": 7.125, "alpha": 73.23, "beta": 78.2, "gamma": 70.27}, "sites": [["Mg", "2i", 0.2172, 0.2788, 0.6182], ["In", "1a", 0, 0, 0], ["In", "2i", 0.2051, 0.7849, 0.6081], ["In", "2i", 0.3455, 0.2306, 0.1389], ["Ga", "2i", 0.364, 0.6317, 0.2438]], "relaxed_in": "r²SCAN", "starting_structure": "a calculated one from the Alexandria database"}, "ground_state": {"method": "r²SCAN", "program": "our DFT code", "energy_above_hull_meV_per_atom": 83, "magnetic_order": "none"}, "notes_on_the_results": {"notes": ["The remaining notes are on the crystal's structure and ground state.", "The crystal's relaxation moved far from the starting structure."]}, "run_times": {"this_property": ["Our DFT code, r²SCAN single point with Bader charges (9 atoms, 480 k-points): 31 s on 16 vCPUs (Intel Xeon)."]}}